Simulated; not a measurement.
{"formula": "Ce2TaWN6", "space_group": "P2_1/c", "property": "Bader charges", "method": {"name": "r²SCAN, with Bader's analysis of the density", "program": "our DFT code", "known_error": "In our tests on over 100 crystals, our DFT code's and VASP's mean charges of an element differed by 0.01 e in the median, and by about 0.3 e at most, in perchlorates, where our DFT code's match a calculation with all the electrons."}, "notes": ["A Bader charge is not an oxidation state: in a salt it's usually smaller, and in an alloy it also counts how the atoms share the space.", "Our own script averages the atoms' charges, and gives any maximum of the density on a bond between two like atoms of a non-metal or metalloid to those atoms.", "Electrons between the atoms, as in an electride, count as an atom's unless the density has a maximum there.", "The values leave out spin–orbit coupling.", "The remaining notes are on the crystal's structure and ground state.", "r²SCAN leaves the 4f electron of trivalent Ce at the Fermi level, which can make an insulator a metal. A partly filled 4f shell has several states in r²SCAN, and a calculation can end in one that is up to 0.1 eV per atom above the lowest."], "caution": "The crystal's structure or ground state is in some doubt; see the notes after the results.", "values": {"mean_charges_e": {"Ce": 2.08, "Ta": 2.59, "W": 2.59, "N": -1.56}, "mean_basin_volumes_Å3": {"Ce": 16.0, "Ta": 9.5, "W": 9.5, "N": 12.2}}, "structure": {"cell": {"a": 5.554, "b": 5.651, "c": 9.655, "beta": 125.03}, "sites": [["Ce", "4e", 0.2559, 0.0483, 0.7502], ["Ta", "2a", 0, 0, 0], ["W", "2d", 0.5, 0, 0.5], ["N", "4e", 0.1661, 0.0223, 0.2532], ["N", "4e", 0.2482, 0.6968, 0.045], ["N", "4e", 0.3498, 0.2032, 0.0461]], "relaxed_in": "r²SCAN", "starting_structure": "a calculated one from the Alexandria database"}, "ground_state": {"method": "r²SCAN", "program": "our DFT code", "energy_above_hull_meV_per_atom": 12, "magnetic_order": "antiferromagnetic", "kind_of_order_is_decided_in_this_method": false}, "notes_on_the_results": {"notes": ["The remaining notes are on the crystal's structure and ground state.", "The magnetic order is undecided, since the lowest states are too close to rank with confidence. DFT often gives a metal weak moments that the real one lacks, so this one's may not be real.", "Spin–orbit coupling takes the ground state's density of states at the Fermi level from 0.37 to 0.56 per eV per atom. So large a change may come from a sharp peak, and is then unreliable.", "Spin–orbit coupling takes the ground state's largest spin moment from 0.22 to 0.08 μB."]}, "run_times": {"this_property": ["Our DFT code, r²SCAN single point with Bader charges (40 atoms, 210 k-points, spin-polarised): 3.5 min on 16 vCPUs (AMD EPYC)."]}}